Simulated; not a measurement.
{"formula": "KIrV2O8", "space_group": "C2/m", "property": "Bader charges", "method": {"name": "r²SCAN, with Bader's analysis of the density", "program": "our DFT code", "known_error": "In our tests on over 100 crystals, our DFT code's and VASP's mean charges of an element differed by 0.01 e in the median, and by about 0.3 e at most, in perchlorates, where our DFT code's match a calculation with all the electrons."}, "notes": ["Sites are numbered by element in the order of the structure's list, and are given only where an element's atoms differ by 0.05 e or more.", "A Bader charge is not an oxidation state: in a salt it's usually smaller, and in an alloy it also counts how the atoms share the space.", "Our own script averages the atoms' charges, and gives any maximum of the density on a bond between two like atoms of a non-metal or metalloid to those atoms.", "Electrons between the atoms, as in an electride, count as an atom's unless the density has a maximum there.", "The values leave out spin–orbit coupling.", "The remaining notes are on the crystal's structure and ground state.", "Without a U, r²SCAN can turn an insulating oxide or halide with moments into a metal.", "The magnetic orders were compared without spin–orbit coupling, which is strong on Ir, and can change which is lowest.", "r²SCAN can give a metal moments that are too large, or that the real one lacks, and can choose the wrong order."], "caution": "The crystal's structure or ground state is in some doubt; see the notes after the results.", "values": {"mean_charges_e": {"K": 0.91, "Ir": 2.26, "V": 2.24, "O": -0.96}, "charges_of_unlike_sites_e": {"O1": -0.95, "O2": -0.88, "O3": -1.0}, "mean_basin_volumes_Å3": {"K": 20.5, "Ir": 10.9, "V": 7.9, "O": 16.7}}, "structure": {"cell": {"a": 8.755, "b": 5.616, "c": 7.655, "beta": 93.62}, "sites": [["K", "2a", 0, 0, 0], ["Ir", "2c", 0, 0, 0.5], ["V", "4i", 0.369, 0, 0.7045], ["O", "4i", 0.2195, 0, 0.5494], ["O", "4i", 0.3128, 0, 0.9011], ["O", "8j", 0.0214, 0.2387, 0.3231]], "relaxed_in": "r²SCAN", "starting_structure": "a calculated one from the Alexandria database"}, "ground_state": {"method": "r²SCAN", "program": "our DFT code", "energy_above_hull_meV_per_atom": 47, "magnetic_order": "ferromagnetic", "kind_of_order_is_decided_in_this_method": false}, "notes_on_the_results": {"notes": ["The basins leave out 3% of the cell, where the density is under 0.001 electrons per bohr³.", "The remaining notes are on the crystal's structure and ground state.", "The magnetic order is undecided, since the lowest states are too close to rank with confidence."]}, "run_times": {"this_property": ["Our DFT code, r²SCAN single point with Bader charges (12 atoms, 480 k-points, spin-polarised): 28 s on 16 vCPUs (AMD EPYC)."]}}